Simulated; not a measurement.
{"formula": "Li2W2O7", "space_group": "P-1", "property": "Seebeck coefficient against doping and temperature", "of": {"carriers": "holes"}, "method": {"name": "Boltzmann equation at a constant relaxation time, on HSE06's bands with spin–orbit coupling, as our own script fitted them to its levels and r²SCAN's", "program": "The DFT code and BoltzTraP2 26.3.1", "known_error": "In our only tests with gaps over 1 eV in r²SCAN, on three oxides and TiCoSb, whose gaps reach 2.2 eV, it fell short of all 14 measured coefficients, typically by a third."}, "notes": ["BoltzTraP2 interpolated the bands from 82 k-points that symmetry leaves distinct, and misses further points near the edges by about 4 meV.", "Each mass is that of one parabolic band with as many holes and the same conductivity or Seebeck coefficient.", "The values without an axis are for grains of all orientations side by side. In so low a symmetry the axes are the conductivity's principal ones, which are found anew at each doping and temperature.", "While one sign of carrier conducts, the coefficient depends on how the relaxation time changes with energy, and not on its length. The second set of values has scattering in proportion to the density of states, which in doped crystals missed measurements by more, nearly always falling short, and sometimes had the wrong sign.", "Doping only moves the Fermi level in the static crystal's bands, which is crude at 10²¹ per cm³. Phonon drag and polarons are left out, and whether the crystal can be so doped or so heated isn't calculated.", "The remaining notes are on the crystal's structure and ground state.", "In a wide-gap oxide of Ti, V, Nb, Ta, Mo or W, the gap in r²SCAN is typically 0 to 15% below the measured edge of absorption, by our tests."], "caution": "Some of these results are doubtful; see the notes after them.", "structure": {"cell": {"a": 5.06, "b": 7.05, "c": 8.33, "alpha": 69.66, "beta": 77.45, "gamma": 84.83}, "sites": [["Li", "2i", 0.1409, 0.5024, 0.2667], ["Li", "2i", 0.3094, 0.2393, 0.9046], ["W", "2i", 0.1873, 0.9508, 0.3354], ["W", "2i", 0.3017, 0.7465, 0.822], ["O", "2i", 0.0497, 0.1065, 0.1323], ["O", "2i", 0.0798, 0.7119, 0.3679], ["O", "2i", 0.1789, 0.5216, 0.8201], ["O", "2i", 0.1801, 0.9144, 0.5749], ["O", "2i", 0.353, 0.2523, 0.2999], ["O", "2i", 0.3554, 0.6868, 0.0362], ["O", "2i", 0.4608, 0.0622, 0.766]], "relaxed_in": "r²SCAN", "starting_structure": "a measured one from the Crystallography Open Database"}, "values": {"net_doping_per_cm3": [1e+18, 1e+19, 1e+20, 1e+21], "seebeck_coefficient_microvolt_per_K": {"300 K": [751, 552, 354, 155], "600 K": [802, 604, 405, 207], "900 K": [837, 639, 440, 242]}, "seebeck_coefficient_with_scattering_by_density_of_states_microvolt_per_K": {"300 K": [716, 517, 321, 133], "600 K": [784, 586, 388, 191], "900 K": [823, 625, 427, 229]}, "seebeck_coefficient_by_axis_microvolt_per_K": {"best conducting": {"300 K": [740, 542, 343, 144], "600 K": [787, 588, 390, 189], "900 K": [817, 619, 420, 221]}, "second": {"300 K": [766, 567, 369, 170], "600 K": [831, 633, 435, 240], "900 K": [875, 677, 479, 281]}, "third": {"300 K": [807, 609, 411, 210], "600 K": [837, 639, 440, 236], "900 K": [858, 659, 461, 261]}}, "conductivity_over_relaxation_time_1e18_per_ohm_m_s": {"300 K": [0.0037, 0.037, 0.37, 3.3], "600 K": [0.0024, 0.024, 0.23, 2.2], "900 K": [0.0017, 0.017, 0.17, 1.6]}, "conductivity_over_relaxation_time_by_axis_1e18_per_ohm_m_s": {"best conducting": {"300 K": [0.0082, 0.082, 0.8, 6.9], "600 K": [0.0047, 0.047, 0.47, 4.2], "900 K": [0.0032, 0.032, 0.32, 2.9]}, "second": {"300 K": [0.002, 0.02, 0.19, 1.8], "600 K": [0.0015, 0.015, 0.15, 1.4], "900 K": [0.0013, 0.013, 0.13, 1.2]}, "third": {"300 K": [0.00096, 0.0096, 0.097, 0.99], "600 K": [0.00092, 0.0092, 0.092, 0.88], "900 K": [0.00076, 0.0076, 0.076, 0.73]}}, "fermi_level_below_the_valence_band_top_eV": {"300 K": [-0.17, -0.11, -0.05, 0.02], "600 K": [-0.4, -0.28, -0.16, -0.03], "900 K": [-0.64, -0.46, -0.28, -0.09]}, "conductivity_mass_in_electron_masses": {"300 K": [7.6, 7.6, 7.7, 8.7], "600 K": [12, 12, 12, 13], "900 K": [16, 16, 16, 17]}, "seebeck_mass_in_electron_masses": {"300 K": [7.3, 7.3, 7.2, 6.4], "600 K": [5.5, 5.5, 5.4, 5.1], "900 K": [4.8, 4.8, 4.8, 4.6]}, "highest_power_factor_over_relaxation_time_1e10_W_per_m_K2_s": {"300 K": 8.2, "600 K": 9.2, "900 K": 9.5}, "doping_at_that_power_factor_per_cm3": {"300 K": 7e+20, "600 K": 1e+21, "900 K": 1e+21}, "seebeck_coefficient_at_that_power_factor_microvolt_per_K": {"300 K": 192, "600 K": 207, "900 K": 242}, "gap_of_these_bands_eV": 5.11}, "ground_state": {"method": "r²SCAN", "program": "dft", "energy_above_hull_meV_per_atom": 0, "magnetic_order": "none"}, "notes_on_the_results": {"notes": ["The holes are so heavy that they may hop rather than move in bands, which the calculation assumes.", "The bands are r²SCAN's, corrected by a fit to HSE06's own levels at 40 k-points. Near the edges the fit misses a point that is left out of it by about 3 meV, on average.", "The bands have a gap of 5.11 eV, against a gap of 4.04 eV in r²SCAN with spin–orbit coupling.", "Within 0.3 eV of their top, the valence bands have maxima at the zone-boundary point k = (0.5, 0.5, 0) (one valley), at the zone-boundary point k = (0, 0.5, 0) (one valley, 0.12 eV lower), at the zone-boundary point k = (0.5, 0.5, 0) (one valley, 0.22 eV lower) and at Γ (one valley, 0.28 eV lower). Here k is in the reciprocal axes of the conventional cell. Valleys with a barrier of under 15 meV between them count as one.", "The highest power factor is sought among the dopings of 10¹⁷ to 10²¹ per cm³ that give the coefficient the carriers' own sign, and leave the Fermi level within 0.5 eV of the gap. At 600 and 900 K it is still rising at one of those limits."]}, "run_times": {"this_property": ["r²SCAN+SOC single point with band energies, 3 runs (22 atoms, 45 k-points): from 11 s (bands at 10 k-points) to 54 s (bands at 82 k-points) on 16 vCPUs, summing to 82 s.", "Gaussian-process model of a hybrid's correction to the bands, 3 runs: 1 to 2 s each on 4 vCPUs (AMD EPYC), summing to 5 s.", "HSE06+SOC single point with band energies, 3 runs (22 atoms, 18 k-points, light settings): from 75 s (bands at 12 k-points) to 3.8 min (bands at 9 k-points) on 16 vCPUs, summing to 6.4 min.", "BoltzTraP2, band interpolation and Boltzmann transport (22 atoms, 20 bands, 82 irreducible k-points): 6 s on 4 vCPUs (AMD EPYC).", "BoltzTraP2, band interpolation and search for valleys (22 atoms, 20 bands, 82 irreducible k-points): 2 s on 4 vCPUs (AMD EPYC).", "Together these used 2.1 vCPU-hours."]}}